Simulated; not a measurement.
{"formula": "Sr4Ru3O10", "space_group": "I4/mmm", "property": "orbital make-up of the electronic states", "method": {"name": "r²SCAN, with Löwdin's projections of the states", "program": "our DFT code", "known_error": "In our tests on 61 crystals, our DFT code and VASP agreed within 0.05 eV on a centre and 1 point on a share nine times in ten, but another choice of orbitals often changes a share by 10 to 60% of itself, and typically moves a centre by 0.1 eV, or by 0.3 for an early metal's d and 0.7 for a metal's p."}, "notes": ["Our DFT code projects the states on free atoms' orbitals, made orthogonal by Löwdin's method, and our own script averages over energy, so counts and shares are approximate.", "A shell's centre is the mean energy of the middle 80% of its filled states, over all its element's atoms, and its marks are the means around their 10% and 90% points. Its count includes its share of the bonds, so a formally empty shell has one too.", "What a shell has below the lowest energy that is counted, as in the 2s bands of N, O and F, is left out, so its count can be short.", "Energies are from the Fermi level, and states are counted down to −12 eV. A shell may have gaps between its marks, so its centre is a mean and needn't be a level. Weight in a distant band can pull a mark far out, and the centre too.", "Densities of states are of both spins, and are converged to about 5%, except beside narrow peaks and in dips. Those at the Fermi level are averaged over about 0.1 eV, so beside a steep edge they take in its tail.", "The rest of the states lies in shells that aren't named, such as most elements' outer s, or in no orbital, as between the atoms. Most metals' empty p shells aren't projected on, so their neighbours' counts and shares take in part of that weight.", "The empty d shell of Sr is projected on for the shares, and not for the counts.", "The d shell of Sr is wide enough to take in part of the neighbours' states, so its weight at the Fermi level can be too high.", "The remaining notes are on the crystal's structure and ground state.", "Without a U, r²SCAN can turn an insulating oxide or halide with moments into a metal.", "r²SCAN can give a metal moments that are too large, or that the real one lacks, and can choose the wrong order."], "caution": "The crystal's structure or ground state is in some doubt; see the notes after the results.", "structure": {"cell": {"a": 3.929, "c": 28.294}, "sites": [["Sr", "4e", 0, 0, 0.2975], ["Sr", "4e", 0, 0, 0.4309], ["Ru", "2a", 0, 0, 0], ["Ru", "4e", 0, 0, 0.1407], ["O", "4c", 0, 0.5, 0], ["O", "4e", 0, 0, 0.0691], ["O", "4e", 0, 0, 0.2113], ["O", "8g", 0, 0.5, 0.1393]], "relaxed_in": "r²SCAN", "starting_structure": "a calculated one from the Alexandria database"}, "values": {"filled_shells": {"Ru 4d": {"electrons_per_atom": 5.9, "centre_eV": -4.26, "lower_mark_eV": -7.5, "upper_mark_eV": -0.6}, "O 2p": {"electrons_per_atom": 5.1, "centre_eV": -4.38, "lower_mark_eV": -7.1, "upper_mark_eV": -2.0}}, "states_at_the_fermi_level_per_eV_per_atom": 0.17, "mean_states_per_eV_per_atom_in_ranges_from_the_fermi_level": {"−1.5 to 0 eV": 0.36, "−0.3 to 0 eV": 0.2, "0 to 0.3 eV": 0.19, "0 to 1.5 eV": 0.31}, "shares_at_the_fermi_level_percent": {"Ru 4d": 67, "O 2p": 27, "Sr 4d": 3, "the rest": 3}, "states_at_the_fermi_level_per_eV_per_atom_of_its_element": {"Sr 4d": 0.022, "Ru 4d": 0.66, "O 2p": 0.08}}, "ground_state": {"method": "r²SCAN", "program": "our DFT code", "energy_above_hull_meV_per_atom": 11, "magnetic_order": "ferromagnetic", "kind_of_order_is_decided_in_this_method": false}, "notes_on_the_results": {"notes": ["Within 1.5 eV of the Fermi level the density of states, per eV and atom and averaged over about 0.1 eV, is highest (0.68) at −1.00 eV. It stays above half of that from −1.23 to −0.58 eV. Within 1.5 eV of the Fermi level it is lowest (0.13) at the upper end of that range.", "The remaining notes are on the crystal's structure and ground state.", "The crystal lies 11 meV per atom above another structure of this formula, a measured one (COD 1531229) in space group Cmce.", "The magnetic order is undecided, since the lowest states are too close to rank with confidence.", "The ground state leaves out spin–orbit coupling, which is strong on Ru, and can change or remove the moments, and with them the order and any gap."]}, "run_times": {"this_property": ["Our DFT code, r²SCAN single point with density of states, 2 runs (17 atoms, 9×9×9 k-mesh, 17×17×17 k-mesh for the density of states, spin-polarised): 1.8 to 1.9 min each on 16 vCPUs (AMD EPYC).", "Of these, the runs added for the analysis of the shells (methods run: r²SCAN) used 30 vCPU-minutes.", "Of these, the runs added for the analysis of the Fermi level (methods run: r²SCAN) used 28 vCPU-minutes.", "A calculation may also rest on runs that weren't added for it."]}}